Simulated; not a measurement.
{"series": "Fluorite oxides with 2 La on cation sites and 2 F on anion sites, in a cell of 32 formula units, stress-free", "what_changes": "the host", "about": "These values are gathered from the members' own records, and the series may have further members that aren't given here. A pair of members is compared in the methods that have both. The methods disagree on it if two put it in opposite orders, each by more than any stated margin, and it's otherwise too close to tell if one is within that margin. Signs are counted likewise. A percentage is null where the mean size is within the margin. Agreement between methods doesn't show that they're right.", "quantities": [{"quantity": "the monoclinic (P2₁/c) phase's energy over the polar phase's, in meV per formula unit", "methods_and_checks": ["DFT, from structures that the learned potential PET-MAD proposed. Each semilocal functional has its own relaxations, and any other method is a single point on those of r²SCAN+rVV10. The nearest checks against measurements follow, for r²SCAN+rVV10. The tetragonal phase's energy over the monoclinic's at 0 K, against the heats of that change in hot HfO2 and ZrO2: 28% too high on 2 values (mark 30%); the change is 98% off. This missed our marks. Whether the dopants with which one lab found a high remanent polarisation (Y, La, Sr, Ba, Nd, Sm and Er) favour polar over monoclinic HfO2, at 6.25%, more than those with a low one (Al, Ga, In, Mg, Co and Ni): 42 of 42 pairs go the right way. This met our marks. The order within either group wasn't tested. Which way HfO2's phases move with more Y, Sr, Ba, Mg or Ce, against experiment: 5 of 6 go the right way. This met our marks. The wrong one is Mg's."], "members": [{"member": "Hf0.5Zr0.5O2", "r²SCAN+rVV10": -20.5, "r²SCAN": -37.6, "PBEsol": -38.4, "LDA": -24.7, "HSE06": -49.0}, {"member": "HfO2", "r²SCAN+rVV10": -23.8, "r²SCAN": -41.6, "PBEsol": -41.2, "LDA": -28.0, "HSE06": -52.2}, {"member": "ZrO2", "r²SCAN+rVV10": -15.0, "r²SCAN": -30.3, "PBEsol": -33.4, "LDA": -19.2, "HSE06": -42.3}], "agreement": {"margin": 2.0, "all methods": {"on_each_member's_sign": {"agree": 3, "disagree": 0}, "on_each_pair's_order": {"agree": 3, "disagree": 0}}, "r²SCAN against r²SCAN+rVV10": {"on_each_member's_sign": {"agree": 3, "disagree": 0}, "on_each_pair's_order": {"agree": 3, "disagree": 0}, "mean_difference": -16.7, "mean_absolute_difference_as_percent_of_the_mean_size": 84.7, "mean_absolute_difference_in_changes_between_members_as_percent_of_their_mean_size": 28.4}, "PBEsol against r²SCAN+rVV10": {"on_each_member's_sign": {"agree": 3, "disagree": 0}, "on_each_pair's_order": {"agree": 3, "disagree": 0}, "mean_difference": -17.9, "mean_absolute_difference_as_percent_of_the_mean_size": 90.6, "mean_absolute_difference_in_changes_between_members_as_percent_of_their_mean_size": 11.4}, "LDA against r²SCAN+rVV10": {"on_each_member's_sign": {"agree": 3, "disagree": 0}, "on_each_pair's_order": {"agree": 3, "disagree": 0}, "mean_difference": -4.2, "mean_absolute_difference_as_percent_of_the_mean_size": 21.2, "mean_absolute_difference_in_changes_between_members_as_percent_of_their_mean_size": 0.0}, "HSE06 against r²SCAN+rVV10": {"on_each_member's_sign": {"agree": 3, "disagree": 0}, "on_each_pair's_order": {"agree": 3, "disagree": 0}, "mean_difference": -28.1, "mean_absolute_difference_as_percent_of_the_mean_size": 142.0, "mean_absolute_difference_in_changes_between_members_as_percent_of_their_mean_size": 13.6}}}, {"quantity": "the tetragonal (P4₂/nmc) phase's energy over the polar phase's, in meV per formula unit", "methods_and_checks": ["DFT, from structures that the learned potential PET-MAD proposed. Each semilocal functional has its own relaxations, and any other method is a single point on those of r²SCAN+rVV10. The nearest checks against measurements follow, for r²SCAN+rVV10. The tetragonal phase's energy over the monoclinic's at 0 K, against the heats of that change in hot HfO2 and ZrO2: 28% too high on 2 values (mark 30%); the change is 98% off. This missed our marks. Whether the dopants with which one lab found a high remanent polarisation (Y, La, Sr, Ba, Nd, Sm and Er) favour polar over monoclinic HfO2, at 6.25%, more than those with a low one (Al, Ga, In, Mg, Co and Ni): 42 of 42 pairs go the right way. This met our marks. The order within either group wasn't tested. Which way HfO2's phases move with more Y, Sr, Ba, Mg or Ce, against experiment: 5 of 6 go the right way. This met our marks. The wrong one is Mg's."], "members": [{"member": "Hf0.5Zr0.5O2", "note": "Its own record lists a doubt. Of the Hf and Zr that could have eight bonds in the tetragonal cell, fewer keep them in r²SCAN (40%) than in r²SCAN+rVV10 (83%). So that cell has distorted there, and part of the difference between the functionals is one of structure.", "r²SCAN+rVV10": 41.5, "PBEsol": 37.1, "LDA": 25.4, "HSE06": 42.7}, {"member": "HfO2", "note": "Its own record lists a doubt. Of the Hf and Zr that could have eight bonds in the tetragonal cell, fewer keep them in r²SCAN (20%) and PBEsol (27%) than in r²SCAN+rVV10 (77%). So that cell has distorted there, and part of the difference between the functionals is one of structure.", "r²SCAN+rVV10": 60.5, "PBEsol": 49.0, "LDA": 47.5, "HSE06": 57.7}, {"member": "ZrO2", "r²SCAN+rVV10": 17.5, "r²SCAN": 21.4, "PBEsol": 15.9, "LDA": 0.8, "HSE06": 22.6}]}, {"quantity": "the polar phase's gap, in eV", "methods_and_checks": ["DFT, from structures that the learned potential PET-MAD proposed. Each semilocal functional has its own relaxations, and any other method is a single point on those of r²SCAN+rVV10. The gap counts a defect's level. The nearest checks against measurements follow. The HSE06 gap, against a film of Hf0.5Zr0.5O2: 6% too high on 1 value (mark 10%). This met our marks."], "members": [{"member": "Hf0.5Zr0.5O2", "r²SCAN+rVV10": 4.53, "r²SCAN": 4.54, "PBEsol": 3.99, "LDA": 4.0, "HSE06": 5.67}, {"member": "HfO2", "r²SCAN+rVV10": 4.87, "r²SCAN": 4.9, "PBEsol": 4.29, "LDA": 4.26, "HSE06": 6.04}, {"member": "ZrO2", "r²SCAN+rVV10": 4.38, "r²SCAN": 4.4, "PBEsol": 3.86, "LDA": 3.86, "HSE06": 5.5}], "agreement": {"margin": 0.03, "all methods": {"on_each_member's_sign": {"agree": 3, "disagree": 0}, "on_each_pair's_order": {"agree": 3, "disagree": 0}}, "r²SCAN against r²SCAN+rVV10": {"on_each_member's_sign": {"agree": 3, "disagree": 0}, "on_each_pair's_order": {"agree": 3, "disagree": 0}, "mean_difference": 0.02, "mean_absolute_difference_as_percent_of_the_mean_size": 0.4, "mean_absolute_difference_in_changes_between_members_as_percent_of_their_mean_size": 4.1}, "PBEsol against r²SCAN+rVV10": {"on_each_member's_sign": {"agree": 3, "disagree": 0}, "on_each_pair's_order": {"agree": 3, "disagree": 0}, "mean_difference": -0.547, "mean_absolute_difference_as_percent_of_the_mean_size": 11.9, "mean_absolute_difference_in_changes_between_members_as_percent_of_their_mean_size": 12.2}, "LDA against r²SCAN+rVV10": {"on_each_member's_sign": {"agree": 3, "disagree": 0}, "on_each_pair's_order": {"agree": 3, "disagree": 0}, "mean_difference": -0.553, "mean_absolute_difference_as_percent_of_the_mean_size": 12.0, "mean_absolute_difference_in_changes_between_members_as_percent_of_their_mean_size": 18.4}, "HSE06 against r²SCAN+rVV10": {"on_each_member's_sign": {"agree": 3, "disagree": 0}, "on_each_pair's_order": {"agree": 3, "disagree": 0}, "mean_difference": 1.14, "mean_absolute_difference_as_percent_of_the_mean_size": 24.9, "mean_absolute_difference_in_changes_between_members_as_percent_of_their_mean_size": 10.2}}}, {"quantity": "the barrier to uniform reversal by the tetragonal structure, in meV per formula unit", "methods_and_checks": ["DFT, from structures that the learned potential PET-MAD proposed. Each semilocal functional has its own relaxations, and any other method is a single point on those of r²SCAN+rVV10. A barrier is its top over the starting state, so it leaves out the larger climb from any lower structure on the way. Barriers have no measured values. The nearest checks against measurements follow, for r²SCAN+rVV10. The steepest slope of a uniform reversal's energy against its polarisation, on the route where it's least, against the coercive fields along c of (111) HfO2 films with Ce, Y or Zr: 7.7 times as large on 5 values (mark 50%). This missed our marks. Films switch by nuclei and moving walls."], "members": [{"member": "Hf0.5Zr0.5O2", "r²SCAN+rVV10": 51.3, "r²SCAN": 50.8, "PBEsol": 47.5, "LDA": 46.0, "HSE06": 48.8}, {"member": "HfO2", "r²SCAN+rVV10": 68.6, "r²SCAN": 66.4, "PBEsol": 63.4, "LDA": 63.9, "HSE06": 64.2}, {"member": "ZrO2", "r²SCAN+rVV10": 37.9, "r²SCAN": 37.0, "PBEsol": 35.8, "LDA": 32.7, "HSE06": 37.3}], "agreement": {"margin": 2.0, "all methods": {"on_each_member's_sign": {"agree": 3, "disagree": 0}, "on_each_pair's_order": {"agree": 3, "disagree": 0}}, "r²SCAN against r²SCAN+rVV10": {"on_each_member's_sign": {"agree": 3, "disagree": 0}, "on_each_pair's_order": {"agree": 3, "disagree": 0}, "mean_difference": -1.2, "mean_absolute_difference_as_percent_of_the_mean_size": 2.3, "mean_absolute_difference_in_changes_between_members_as_percent_of_their_mean_size": 5.5}, "PBEsol against r²SCAN+rVV10": {"on_each_member's_sign": {"agree": 3, "disagree": 0}, "on_each_pair's_order": {"agree": 3, "disagree": 0}, "mean_difference": -3.7, "mean_absolute_difference_as_percent_of_the_mean_size": 7.0, "mean_absolute_difference_in_changes_between_members_as_percent_of_their_mean_size": 10.1}, "LDA against r²SCAN+rVV10": {"on_each_member's_sign": {"agree": 3, "disagree": 0}, "on_each_pair's_order": {"agree": 3, "disagree": 0}, "mean_difference": -5.07, "mean_absolute_difference_as_percent_of_the_mean_size": 9.6, "mean_absolute_difference_in_changes_between_members_as_percent_of_their_mean_size": 2.0}, "HSE06 against r²SCAN+rVV10": {"on_each_member's_sign": {"agree": 3, "disagree": 0}, "on_each_pair's_order": {"agree": 3, "disagree": 0}, "mean_difference": -2.5, "mean_absolute_difference_as_percent_of_the_mean_size": 4.8, "mean_absolute_difference_in_changes_between_members_as_percent_of_their_mean_size": 12.4}}}, {"quantity": "the barrier to uniform reversal across the cation planes, in meV per formula unit", "methods_and_checks": ["DFT, from structures that the learned potential PET-MAD proposed. Each semilocal functional has its own relaxations, and any other method is a single point on those of r²SCAN+rVV10. A barrier is its top over the starting state, so it leaves out the larger climb from any lower structure on the way. Barriers have no measured values. The nearest checks against measurements follow, for r²SCAN+rVV10. The steepest slope of a uniform reversal's energy against its polarisation, on the route where it's least, against the coercive fields along c of (111) HfO2 films with Ce, Y or Zr: 7.7 times as large on 5 values (mark 50%). This missed our marks. Films switch by nuclei and moving walls."], "members": [{"member": "Hf0.5Zr0.5O2", "r²SCAN+rVV10": 147.7, "r²SCAN": 158.6, "PBEsol": 149.5, "LDA": 148.7, "HSE06": 177.0}, {"member": "HfO2", "r²SCAN+rVV10": 165.8, "r²SCAN": 176.8, "PBEsol": 165.6, "LDA": 164.7, "HSE06": 193.3}, {"member": "ZrO2", "r²SCAN+rVV10": 133.4, "r²SCAN": 144.3, "PBEsol": 136.4, "LDA": 136.4, "HSE06": 163.5}], "agreement": {"margin": 2.0, "all methods": {"on_each_member's_sign": {"agree": 3, "disagree": 0}, "on_each_pair's_order": {"agree": 3, "disagree": 0}}, "r²SCAN against r²SCAN+rVV10": {"on_each_member's_sign": {"agree": 3, "disagree": 0}, "on_each_pair's_order": {"agree": 3, "disagree": 0}, "mean_difference": 10.9, "mean_absolute_difference_as_percent_of_the_mean_size": 7.3, "mean_absolute_difference_in_changes_between_members_as_percent_of_their_mean_size": 0.3}, "PBEsol against r²SCAN+rVV10": {"on_each_member's_sign": {"agree": 3, "disagree": 0}, "on_each_pair's_order": {"agree": 3, "disagree": 0}, "mean_difference": 1.53, "mean_absolute_difference_as_percent_of_the_mean_size": 1.1, "mean_absolute_difference_in_changes_between_members_as_percent_of_their_mean_size": 9.9}, "LDA against r²SCAN+rVV10": {"on_each_member's_sign": {"agree": 3, "disagree": 0}, "on_each_pair's_order": {"agree": 3, "disagree": 0}, "mean_difference": 0.967, "mean_absolute_difference_as_percent_of_the_mean_size": 1.1, "mean_absolute_difference_in_changes_between_members_as_percent_of_their_mean_size": 12.7}, "HSE06 against r²SCAN+rVV10": {"on_each_member's_sign": {"agree": 3, "disagree": 0}, "on_each_pair's_order": {"agree": 3, "disagree": 0}, "mean_difference": 29.0, "mean_absolute_difference_as_percent_of_the_mean_size": 19.4, "mean_absolute_difference_in_changes_between_members_as_percent_of_their_mean_size": 8.0}}}, {"quantity": "the barrier on the lowest free path found, in meV per formula unit", "methods_and_checks": ["DFT, from structures that the learned potential PET-MAD proposed. Each semilocal functional has its own relaxations, and any other method is a single point on those of r²SCAN+rVV10. A barrier is its top over the starting state, so it leaves out the larger climb from any lower structure on the way. On a free path the rows of atoms needn't reverse in step, so its barrier depends on the cell's size. The main method is r²SCAN+rVV10. The other methods have only the saddle that is highest in the main one. Barriers have no measured values. The nearest checks against measurements follow, for r²SCAN+rVV10. The steepest slope of a uniform reversal's energy against its polarisation, on the route where it's least, against the coercive fields along c of (111) HfO2 films with Ce, Y or Zr: 7.7 times as large on 5 values (mark 50%). This missed our marks. Films switch by nuclei and moving walls."], "members": [{"member": "Hf0.5Zr0.5O2", "note": "Its own record lists a doubt. r²SCAN+rVV10 found no saddle near the free path's top, which was only relaxed across PET-MAD's path, and wasn't relaxed in other functionals. The free path's top lies at 2.04 eV a cell in PET-MAD and 1.39 in r²SCAN+rVV10, where an atom has moved 0.60 Å from the path. So the search is a poor guide here, and it wasn't tested that this saddle still joins the two states.", "r²SCAN+rVV10": 43.4, "HSE06": 42.0}, {"member": "HfO2", "r²SCAN+rVV10": 52.6, "r²SCAN": 56.8, "LDA": 51.0}, {"member": "ZrO2", "note": "Its rows are in step at its top.", "r²SCAN+rVV10": 35.6, "r²SCAN": 34.7, "PBEsol": 33.4, "LDA": 30.0, "HSE06": 34.5}]}, {"quantity": "the polarisation that reverses by the tetragonal structure, in μC/cm²", "methods_and_checks": ["DFT, from structures that the learned potential PET-MAD proposed. Each semilocal functional has its own relaxations, and any other method is a single point on those of r²SCAN+rVV10. The nearest checks against measurements follow, for r²SCAN+rVV10. The polarisation by the tetragonal route, against spontaneous ones inferred from Y-doped HfO2 films: 12% off on 3 values (mark 20%). This met our marks. That polarisation, against √3 times the remanent one of (111) HfO2 films with Ce, Y or Zr: 2.1 times as large on 5 values (mark 20%); the changes are 46% off; 2 of 2 go the right way. This missed our marks. A remanent value counts only the part of a film that is polar and switches."], "members": [{"member": "Hf0.5Zr0.5O2", "r²SCAN+rVV10": 48.2, "r²SCAN": 46.3, "PBEsol": 48.6, "LDA": 50.5}, {"member": "HfO2", "r²SCAN+rVV10": 48.4, "r²SCAN": 46.6, "PBEsol": 48.7, "LDA": 50.9}, {"member": "ZrO2", "r²SCAN+rVV10": 47.6, "r²SCAN": 45.6, "PBEsol": 48.2, "LDA": 49.9}], "agreement": {"margin": 0.3, "all methods": {"on_each_member's_sign": {"agree": 3, "disagree": 0}, "on_each_pair's_order": {"agree": 2, "disagree": 0, "too_close_to_tell": 1}}, "r²SCAN against r²SCAN+rVV10": {"on_each_member's_sign": {"agree": 3, "disagree": 0}, "on_each_pair's_order": {"agree": 2, "disagree": 0, "too_close_to_tell": 1}, "mean_difference": -1.9, "mean_absolute_difference_as_percent_of_the_mean_size": 4.0, "mean_absolute_difference_in_changes_between_members_as_percent_of_their_mean_size": 25.0}, "PBEsol against r²SCAN+rVV10": {"on_each_member's_sign": {"agree": 3, "disagree": 0}, "on_each_pair's_order": {"agree": 2, "disagree": 0, "too_close_to_tell": 1}, "mean_difference": 0.433, "mean_absolute_difference_as_percent_of_the_mean_size": 0.9, "mean_absolute_difference_in_changes_between_members_as_percent_of_their_mean_size": 37.5}, "LDA against r²SCAN+rVV10": {"on_each_member's_sign": {"agree": 3, "disagree": 0}, "on_each_pair's_order": {"agree": 2, "disagree": 0, "too_close_to_tell": 1}, "mean_difference": 2.37, "mean_absolute_difference_as_percent_of_the_mean_size": 4.9, "mean_absolute_difference_in_changes_between_members_as_percent_of_their_mean_size": 25.0}}}, {"quantity": "the polarisation that reverses across the cation planes, in μC/cm²", "methods_and_checks": ["DFT, from structures that the learned potential PET-MAD proposed. Each semilocal functional has its own relaxations, and any other method is a single point on those of r²SCAN+rVV10. The nearest checks against measurements follow, for r²SCAN+rVV10. The polarisation by the tetragonal route, against spontaneous ones inferred from Y-doped HfO2 films: 12% off on 3 values (mark 20%). This met our marks. That polarisation, against √3 times the remanent one of (111) HfO2 films with Ce, Y or Zr: 2.1 times as large on 5 values (mark 20%); the changes are 46% off; 2 of 2 go the right way. This missed our marks. A remanent value counts only the part of a film that is polar and switches."], "members": [{"member": "Hf0.5Zr0.5O2", "r²SCAN+rVV10": 66.6, "r²SCAN": 67.9, "PBEsol": 66.7, "LDA": 66.6}, {"member": "HfO2", "r²SCAN+rVV10": 67.5, "r²SCAN": 68.7, "PBEsol": 67.4, "LDA": 67.2}, {"member": "ZrO2", "r²SCAN+rVV10": 66.4, "r²SCAN": 67.8, "PBEsol": 66.5, "LDA": 66.6}], "agreement": {"margin": 0.3, "all methods": {"on_each_member's_sign": {"agree": 3, "disagree": 0}, "on_each_pair's_order": {"agree": 2, "disagree": 0, "too_close_to_tell": 1}}, "r²SCAN against r²SCAN+rVV10": {"on_each_member's_sign": {"agree": 3, "disagree": 0}, "on_each_pair's_order": {"agree": 2, "disagree": 0, "too_close_to_tell": 1}, "mean_difference": 1.3, "mean_absolute_difference_as_percent_of_the_mean_size": 1.9, "mean_absolute_difference_in_changes_between_members_as_percent_of_their_mean_size": 18.2}, "PBEsol against r²SCAN+rVV10": {"on_each_member's_sign": {"agree": 3, "disagree": 0}, "on_each_pair's_order": {"agree": 2, "disagree": 0, "too_close_to_tell": 1}, "mean_difference": 0.0333, "mean_absolute_difference_as_percent_of_the_mean_size": 0.1, "mean_absolute_difference_in_changes_between_members_as_percent_of_their_mean_size": 18.2}, "LDA against r²SCAN+rVV10": {"on_each_member's_sign": {"agree": 3, "disagree": 0}, "on_each_pair's_order": {"agree": 2, "disagree": 0, "too_close_to_tell": 1}, "mean_difference": -0.0333, "mean_absolute_difference_as_percent_of_the_mean_size": 0.2, "mean_absolute_difference_in_changes_between_members_as_percent_of_their_mean_size": 45.5}}}]}